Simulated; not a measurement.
{"series": "Capture at the levels of Zr_Mg in rock-salt MgO", "what_changes": "the charge", "about": "These values are gathered from the members' own records, and the series may have further members that aren't given here. A pair of members is compared in the methods that have both. The methods disagree on it if two put it in opposite orders, each by more than any stated margin, and it's otherwise too close to tell if one is within that margin. Signs are counted likewise. A percentage is null where the mean size is within the margin. Agreement between methods doesn't show that they're right.", "quantities": [{"quantity": "the level above the valence band, in eV", "methods_and_checks": ["DFT, in supercells of 120 to 224 sites, with the screened hybrid HSE06, r²SCAN with 1/ε∞ of exact exchange (DD-r²SCAN), the middle-range hybrid HISS and plain r²SCAN. Each has its own band edges and its own curves, along the line between the two charges' minima. A small v is a vacancy. HSE06's levels passed their lab check, missing 55 measured ones, mostly in Si, Ge and GaN, by 0.13 eV on average (10% of the gap), while HISS's and r²SCAN's failed it. HSE06's differences within a host missed by 0.14 eV, nearly their own mean size, its only three in oxides were about 0.4 eV too shallow, and no gate oxide or silicon nitride was checked."], "members": [{"member": "(+2/+1)", "note": "Its own record has further notes.", "HSE06": 4.92, "DD-r²SCAN": 5.95, "HISS": 5.5, "r²SCAN": 4.17}, {"member": "(+1/0)", "HSE06": 5.87, "DD-r²SCAN": 6.98, "HISS": 6.57, "r²SCAN": 5.08}], "agreement": {"margin": 0.03, "all methods": {"on_each_member's_sign": {"disagree": 0}, "on_each_pair's_order": {"disagree": 0}}, "DD-r²SCAN against HSE06": {"on_each_member's_sign": {"disagree": 0}, "on_each_pair's_order": {"disagree": 0}, "mean_difference": 1.07, "mean_absolute_difference_as_percent_of_the_mean_size": 19.8, "mean_absolute_difference_in_changes_between_members_as_percent_of_their_mean_size": 8.4}, "HISS against HSE06": {"on_each_member's_sign": {"disagree": 0}, "on_each_pair's_order": {"disagree": 0}, "mean_difference": 0.64, "mean_absolute_difference_as_percent_of_the_mean_size": 11.9, "mean_absolute_difference_in_changes_between_members_as_percent_of_their_mean_size": 12.6}, "r²SCAN against HSE06": {"on_each_member's_sign": {"disagree": 0}, "on_each_pair's_order": {"disagree": 0}, "mean_difference": -0.77, "mean_absolute_difference_as_percent_of_the_mean_size": 14.3, "mean_absolute_difference_in_changes_between_members_as_percent_of_their_mean_size": 4.2}}}, {"quantity": "the mean of the two charges' relaxation energies, in eV", "methods_and_checks": ["DFT, in supercells of 120 to 224 sites, with the screened hybrid HSE06, r²SCAN with 1/ε∞ of exact exchange (DD-r²SCAN), the middle-range hybrid HISS and plain r²SCAN. Each has its own band edges and its own curves, along the line between the two charges' minima. A small v is a vacancy. These missed their lab check: 20 in HSE06, mostly in GaN, were too large by 0.17 eV on average (53% of their mean), as an offset and not a factor, though changes within a host were good to 28%."], "members": [{"member": "(+2/+1)", "note": "Its own record has further notes.", "HSE06": 1.28, "DD-r²SCAN": 1.36, "HISS": 1.36, "r²SCAN": 1.24}, {"member": "(+1/0)", "note": "HSE06's and r²SCAN's rest on an extended curve.", "HSE06": 1.25, "DD-r²SCAN": 1.31, "HISS": 1.3, "r²SCAN": 1.17}], "agreement": {"margin": 0.03, "all methods": {"on_each_member's_sign": {"disagree": 0}, "on_each_pair's_order": {"agree": 0, "disagree": 0}}, "DD-r²SCAN against HSE06": {"on_each_member's_sign": {"disagree": 0}, "on_each_pair's_order": {"agree": 0, "disagree": 0}, "mean_difference": 0.07, "mean_absolute_difference_as_percent_of_the_mean_size": 5.5, "mean_absolute_difference_in_changes_between_members_as_percent_of_their_mean_size": 66.7}, "HISS against HSE06": {"on_each_member's_sign": {"disagree": 0}, "on_each_pair's_order": {"agree": 0, "disagree": 0}, "mean_difference": 0.065, "mean_absolute_difference_as_percent_of_the_mean_size": 5.1, "mean_absolute_difference_in_changes_between_members_as_percent_of_their_mean_size": 100.0}, "r²SCAN against HSE06": {"on_each_member's_sign": {"disagree": 0}, "on_each_pair's_order": {"agree": 0, "disagree": 0}, "mean_difference": -0.06, "mean_absolute_difference_as_percent_of_the_mean_size": 4.7, "mean_absolute_difference_in_changes_between_members_as_percent_of_their_mean_size": 133.3}}}, {"quantity": "the classical barrier to capturing an electron, in eV, where the level is in the gap and the curves give one under 2.5", "methods_and_checks": ["DFT, in supercells of 120 to 224 sites, with the screened hybrid HSE06, r²SCAN with 1/ε∞ of exact exchange (DD-r²SCAN), the middle-range hybrid HISS and plain r²SCAN. Each has its own band edges and its own curves, along the line between the two charges' minima. A small v is a vacancy. These missed their lab check: half of 16 in HSE06 were 0.12 to 2.3 eV where the measured activation energy is under 0.09, so a high one doesn't show that the real capture is slow."], "members": [{"member": "(+2/+1)", "note": "Its own record has further notes. HSE06's, DD-r²SCAN's, HISS's and r²SCAN's rest on an extended curve.", "HSE06": 0.02, "r²SCAN": 0.01}, {"member": "(+1/0)", "note": "HSE06's, DD-r²SCAN's, HISS's and r²SCAN's rest on an extended curve.", "HSE06": 0.07, "DD-r²SCAN": 0.02, "HISS": 0.0, "r²SCAN": 0.07}]}]}